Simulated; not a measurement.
{"formula": "In2CrF6", "space_group": "P-1", "property": "electronic permittivity and Born charges", "method": {"name": "HSE06 perturbation theory, with the ions held, on the structure from r²SCAN+U (U = 1 eV on Cr), in its magnetic order", "program": "dft", "known_error": "In our tests of HSE06 on 15 magnetic insulators, beside four in which it gave no value or didn't finish, the electronic permittivity was typically 6% from the measured one, and no crystal's mean error was much over 10%, except in two compounds of Eu, whose values were 20 and 51% too high."}, "notes": ["The indices and the reflectance, at normal incidence, hold well below the gap and above the vibrations, and the polarisability is by Clausius and Mossotti's relation. A single permittivity is a mean over directions, and the single index and the reflectance follow from the mean electronic permittivity. The principal indices are listed lowest first, and the birefringence is their spread.", "Tensors have x along a and y in the plane of a and b, and a Born tensor is that of the atom at its site's listed position, with a row for each direction of the field. An element's sites are numbered in the structure's order.", "The structure's stability wasn't tested in HSE06.", "The remaining notes are on the crystal's structure and ground state.", "In our tests on five chlorides and bromides, the gap in r²SCAN with a U was up to 1.5 eV too narrow. We have tested no fluoride, whose gap may be several eV too narrow.", "r²SCAN+U can choose the wrong magnetic order, or give one to a crystal that really has none."], "values": {"electronic_permittivity": 3.02, "refractive_index": 1.74, "principal_refractive_indices": [1.655, 1.694, 1.853], "birefringence": 0.198, "reflectance_below_the_gap": 0.072, "electronic_polarisability_Å3_per_formula_unit": 12.1, "electronic_permittivity_tensor": [[3.11, 0.19, 0.22], [0.19, 2.86, 0.18], [0.22, 0.18, 3.07]], "born_charges_e": [{"site": "In", "mean": 2.85, "tensor": [[2.83, -0.19, -0.02], [-0.06, 2.68, 0.14], [0.06, 0.17, 3.03]]}, {"site": "Cr", "mean": 2.27, "tensor": [[2.2, -0.03, -0.18], [-0.37, 2.03, -0.1], [-0.27, -0.11, 2.59]]}, {"site": "F1", "mean": -1.36, "tensor": [[-1.85, 0.3, 0.24], [0.09, -0.97, 0.41], [-0.13, 0.33, -1.26]]}, {"site": "F2", "mean": -1.35, "tensor": [[-1.15, -0.29, -0.4], [-0.32, -0.97, -0.24], [-0.14, -0.14, -1.93]]}, {"site": "F3", "mean": -1.27, "tensor": [[-0.93, 0.2, 0.28], [0.48, -1.76, -0.25], [0.34, -0.3, -1.13]]}]}, "structure": {"cell": {"a": 5.016, "b": 5.027, "c": 5.645, "alpha": 74.39, "beta": 66.84, "gamma": 85.98}, "sites": [["In", "2i", 0.3915, 0.4189, 0.3446], ["Cr", "1a", 0, 0, 0], ["F", "2i", 0.042, 0.7626, 0.338], ["F", "2i", 0.2482, 0.3769, 0.0551], ["F", "2i", 0.3924, 0.9431, 0.7628]], "relaxed_in": "r²SCAN+U (U = 1 eV on Cr)", "starting_structure": "a calculated one from the Alexandria database"}, "ground_state": {"method": "r²SCAN+U", "program": "dft", "energy_above_hull_meV_per_atom": 32, "magnetic_order": "antiferromagnetic"}, "run_times": {"this_property": ["HSE06 single point (18 atoms, 18 k-points, spin-polarised): 2.9 min on 16 vCPUs (AMD EPYC).", "HSE06 DFPT permittivity and Born charges with their ground state (18 atoms, 18 k-points, further k-points of its own for the field's response, spin-polarised): 3.3 min on 32 vCPUs (AMD EPYC).", "Together these used 2.5 vCPU-hours."]}}